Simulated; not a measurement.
{"formula": "Y2CuO4", "space_group": "Cmce", "property": "magnetic ordering temperature, exchange couplings and magnons", "method": {"name": "r²SCAN linear response, with a classical Monte Carlo", "program": "The DFT code and UppASD 6.0.2"}, "notes": ["These values belong to the calculated collinear order, which may well not be the real one, and another order would have others.", "The spins are turned slightly, with all the electrons free to relax, and the energy is mapped on E = −Σ J e·e over pairs of unit vectors, so a positive J favours parallel spins.", "The magnons are from linear spin-wave theory without anisotropy.", "The Curie–Weiss temperature is much rougher than an ordering temperature, and can have the wrong sign where couplings compete.", "A coupling's neighbours are the number of such pairs that an atom of its first site has, on average.", "With the same couplings, quantum spins S would have mean-field and Curie–Weiss temperatures (S + 1)/S times as large as these classical ones.", "The remaining notes are on the crystal's structure and ground state.", "r²SCAN can choose the wrong magnetic order, or give one to a crystal that really has none."], "caution": "Some of these results are doubtful; see the notes after them.", "structure": {"cell": {"a": 11.766, "b": 5.454, "c": 5.451}, "sites": [["Y", "8d", 0.3467, 0, 0], ["Cu", "4a", 0, 0, 0], ["O", "8e", 0.25, 0.2416, 0.25], ["O", "8f", 0, 0.2058, 0.7064]], "relaxed_in": "r²SCAN", "starting_structure": "a calculated one from the Materials Project"}, "values": {"neel_temperature_K": 221, "mean_field_temperature_K": 425, "curie_weiss_temperature_K": -255, "model_keeps_the_order": true, "magnon_bandwidth_meV": 428, "fastest_magnon_speed_km_per_s": 150, "slowest_magnon_speed_km_per_s": 1.2, "mean_spins_with_what_they_induce_μB": {"Cu": 0.66}, "chief_couplings": [{"pair": "Cu–Cu", "distance_Å": 3.86, "neighbours": 4, "spins": "opposed", "J_meV": -20.1}, {"pair": "Cu–Cu", "distance_Å": 5.45, "neighbours": 4, "spins": "parallel", "J_meV": 6.7}, {"pair": "Cu–Cu", "distance_Å": 7.71, "neighbours": 4, "spins": "parallel", "J_meV": -1.6}, {"pair": "Cu–Cu", "distance_Å": 8.62, "neighbours": 8, "spins": "opposed", "J_meV": -1.1}]}, "ground_state": {"method": "r²SCAN", "program": "dft", "energy_above_hull_meV_per_atom": 19, "magnetic_order": "antiferromagnetic"}, "notes_on_the_results": {"notes": ["In this calculation it is an insulator.", "All of one atom's couplings add up to: Cu +110 meV. In such a sum each counts as positive where it favours this order. The model fades them out between 7 and 14 Å, and each sum is of the faded ones, though the chief couplings are given whole. In the model, parallel spins lie 88 meV per spin above this order, with the structure held.", "In the model this order is stable against every small turn, so no spiral, canting or other order lies lower.", "In one direction its order has next to no stiffness, since its layers or chains are hardly coupled or since couplings cancel, and a lone layer or chain of such spins never quite orders. So the Monte Carlo's figure is only an estimate: the temperature at which the order spreads across the finite sample that was simulated, or across one of its layers. Whether and where the real crystal orders would depend on its anisotropy and on quantum fluctuations, which are left out.", "The response is on a k-mesh of 162 points, with a smearing of 0.05 eV.", "On Cu, r²SCAN's magnons are probably too high, as Sr₂CuO₂Cl₂'s are by nearly half.", "The remaining notes are on the crystal's structure and ground state.", "An estimate puts this formula's other structure higher. It rests on a stored DFT result in the DFT code's r²SCAN+rVV10, shifted by a fit to the scale of the DFT code's r²SCAN. Only the shift depends on a structure that a learned potential relaxed.", "Without a U, the gap in r²SCAN of a compound with moments on an open d shell can be several times too narrow."]}, "run_times": {"this_property": ["r²SCAN single point (14 atoms, 96 k-points, spin-polarised, light settings): 17 s on 4 vCPUs (AMD EPYC).", "r²SCAN single point with exchange couplings (14 atoms, 162 k-points, spin-polarised): 1.9 min on 16 vCPUs (Intel Xeon).", "UppASD, classical Heisenberg Monte Carlo temperature scan with the model's ground state and spin waves (2 spins and 126 couplings per cell, supercells of some thousands of spins): 2.5 min on 2 vCPUs (AMD EPYC).", "Together these used 37 vCPU-minutes."]}}